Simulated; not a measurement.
{"formula": "Zn2FeIrO6", "space_group": "P2_1/c", "property": "electric field gradients and quadrupole couplings", "method": {"name": "r²SCAN+U (U = 2.5 eV on Fe)", "program": "dft", "known_error": "These runs use the DFT code's usual PAW data, as the ground state did."}, "notes": ["The gradients are for atoms at rest. Vzz is the tensor's principal value of largest size. A coupling is the size of eQVzz/h, for the isotope's tabulated quadrupole moment Q (Stone, IAEA, INDC(NDS)-0833, 2021). A site's number counts its element's sites in the structure's order.", "Spin–orbit coupling is left out, which can move the gradients at and beside Ir. In our tests it moved some heavy elements' by next to nothing, and Bi's in Bi₂Se₃ by over half.", "The gradients are those of the magnetic state, whose order, uneven filling of the orbitals or slight distortion can give a site a gradient or an asymmetry that the structure's symmetry forbids. Where it makes a site's atoms differ, the largest is given. An NQR line leaves out the hyperfine field of that order, which would split it.", "The gradient at Ir depends on how its open d shell is filled, which spin–orbit coupling, left out here, can change. In our tests on four salts of Fe with nearly degenerate d orbitals, the splittings were mostly 1.6 to 3 times too large.", "The remaining notes are on the crystal's structure and ground state.", "The magnetic orders were compared without spin–orbit coupling, which is strong on Ir, and can change which is lowest.", "r²SCAN+U can choose the wrong magnetic order, or give one to a crystal that really has none."], "caution": "Some of these results are doubtful; see the notes after them.", "values": {"sites": {"Zn": {"Vzz_1e21_V_per_m2": -5.79, "asymmetry": 0.19, "isotope": "67Zn", "quadrupole_coupling_size_MHz": 17.1, "highest_NQR_line_MHz": 5.09}, "Fe": {"Vzz_1e21_V_per_m2": 5.52, "asymmetry": 0.97}, "Ir": {"Vzz_1e21_V_per_m2": -14.8, "asymmetry": 0.95, "Vzz_axis": "at 60° to its shortest bond (to O)", "isotope": "191Ir", "quadrupole_coupling_size_MHz": 292, "highest_NQR_line_MHz": 166}, "O1": {"Vzz_1e21_V_per_m2": 7.8, "asymmetry": 0.71, "isotope": "17O", "quadrupole_coupling_size_MHz": 4.83, "highest_NQR_line_MHz": 1.34}, "O2": {"Vzz_1e21_V_per_m2": 5.74, "asymmetry": 0.95, "isotope": "17O", "quadrupole_coupling_size_MHz": 3.55, "highest_NQR_line_MHz": 0.946}, "O3": {"Vzz_1e21_V_per_m2": 6.87, "asymmetry": 0.37, "isotope": "17O", "quadrupole_coupling_size_MHz": 4.26, "highest_NQR_line_MHz": 1.24}}}, "structure": {"cell": {"a": 5.152, "b": 5.153, "c": 9.162, "beta": 123.7}, "sites": [["Zn", "4e", 0.2536, 0.0331, 0.7454], ["Fe", "2a", 0, 0, 0], ["Ir", "2d", 0.5, 0, 0.5], ["O", "4e", 0.1091, 0.1768, 0.4347], ["O", "4e", 0.2678, 0.6819, 0.4327], ["O", "4e", 0.3737, 0.0866, 0.2551]], "relaxed_in": "r²SCAN+U (U = 2.5 eV on Fe)", "starting_structure": "a calculated one from the Alexandria database"}, "ground_state": {"method": "r²SCAN+U", "program": "dft", "energy_above_hull_meV_per_atom": 89, "magnetic_order": "ferrimagnetic"}, "notes_on_the_results": {"notes": ["By Löwdin's projections in the DFT code, Ir's d orbitals hold 6.77 electrons, and dxy + dx²−y² − (dxz + dyz)/2 − dz² is −0.28, with z along the axis of Vzz. These counts move charge from anions to cations, so they compare only between sites with like neighbours, and to about 0.03 electron. A positive imbalance makes Vzz more positive, but uneven p orbitals, which aren't counted, often outweigh it.", "The gradient at Ir is less sure than the known error says.", "At Zn, Fe, O1, O2 and O3, a coarser mesh of k-points may change the gradient by up to a quarter, or by 0.04 × 10²¹ V/m² where it is small.", "Where the asymmetry is near 1, Vzz's sign and axis say little.", "The remaining notes are on the crystal's structure and ground state.", "The electrons with a U may settle in several states, and this is the lowest that a search found in this cell.", "The crystal comes out as a metal with its U, which suits insulators: a U favours moments, and an order of charges or orbitals that would open a gap can be missed.", "We don't give the band gap with spin–orbit coupling, which is in doubt."]}, "run_times": {"this_property": ["r²SCAN+U single point with electric field gradients (20 atoms, 972 k-points, spin-polarised): 1.9 min on 16 vCPUs (Intel Xeon).", "r²SCAN+U single point with electric field gradients on a coarser k-mesh as a check (20 atoms, 480 k-points, spin-polarised): 72 s on 16 vCPUs (Intel Xeon).", "r²SCAN+U single point (20 atoms, 480 k-points, spin-polarised): 91 s on 16 vCPUs (AMD EPYC).", "Together these used 73 vCPU-minutes."]}}